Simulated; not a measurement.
{"formula": "AlP3O9", "space_group": "P2_1/c", "property": "pair of antisites", "of": {"defect": "O and P on each other's sites", "ends_as": "another defect, in which an exchanged atom lies far from the site that it was given", "charge": 0}, "method": {"name": "r²SCAN supercell, relaxed in a fixed cell", "program": "dft", "known_error": "It wasn't checked against measurement; in our tests larger cells changed it by up to 0.52 eV, and may change it by more where the two atoms aren't neighbours or leave their sites."}, "notes": ["Those differ slightly, which adds to the error of any difference between the runs, and can by itself fail a check.", "Two nearby atoms of unlike elements, from among O and P, were exchanged in a supercell of 104 atoms that repeats every 8.9 Å, and all atoms were relaxed in the fixed cell.", "Only the neutral defect was calculated, though in a crystal with a gap a charged one may cost less.", "An element's sites are numbered in the order in which the structure lists them.", "The remaining notes are on the crystal's structure and ground state.", "The gap in r²SCAN is typically 20 to 30% too narrow, by our tests."], "caution": "Some of these results are doubtful; see the notes after them.", "values": {"energy_to_exchange_two_nearby_atoms_eV": 10.96}, "structure": {"cell": {"a": 6.108, "b": 15.115, "c": 8.218, "beta": 105.13}, "sites": [["Al", "4e", 0.1149, 0.1381, 0.3768], ["P", "4e", 0.1451, 0.0443, 0.718], ["P", "4e", 0.2013, 0.1627, 0.017], ["P", "4e", 0.4154, 0.6128, 0.2096], ["O", "4e", 0.0548, 0.0151, 0.3395], ["O", "4e", 0.0655, 0.1542, 0.142], ["O", "4e", 0.1497, 0.0764, 0.9024], ["O", "4e", 0.1652, 0.1216, 0.6111], ["O", "4e", 0.1746, 0.2416, 0.9076], ["O", "4e", 0.1945, 0.6581, 0.1447], ["O", "4e", 0.3743, 0.5121, 0.2536], ["O", "4e", 0.4226, 0.1148, 0.3972], ["O", "4e", 0.4656, 0.1523, 0.1084]], "relaxed_in": "r²SCAN", "starting_structure": "a measured one from the Crystallography Open Database"}, "ground_state": {"method": "r²SCAN", "program": "dft", "energy_above_hull_meV_per_atom": 0, "magnetic_order": "none"}, "notes_on_the_results": {"notes": ["The cheapest pair that stays exchanged is O4–P2 (3.34 Å), whose exchange takes 10.96 eV.", "The exchanged P ends 1.0 Å and the exchanged O ends 2.2 Å from the site that it was given, so the energy is that of what the swap turns into, and not of a plain pair of antisites. The distances that shorten by 0.4 Å or more, to under 3.6 Å, are 1 O–P from 3.03 to 1.54 Å, 1 O–P from 2.67 to 1.74 Å, 1 Al–O from 4.01 to 1.88 Å, 1 P–P from 3.83 to 2.90 Å, 1 Al–P from 4.29 to 3.31 Å, 1 O–P from 3.59 to 2.91 Å and 24 more, which may include new bonds. In all, 3 P and 7 O move by 0.7 to 2.3 Å.", "The exchanged atoms' moments: O +0.6 μB, against +0.0 on its own site. Each is counted in a sphere whose size follows the atom's shortest bond, so part of a change can come from that. It has a moment of 2.00 μB. The crystal's gap in r²SCAN is 6.80 eV, and the swap leaves 6.0 electrons in it, about 0.7 eV above the valence band (from 0.4 to 1.0 eV in this cell), and 2.0 electrons in it, about 2.0 eV above the valence band, and 1.0 empty states in it, about 3.6 eV above the valence band, and 1.0 empty states in it, about 3.9 eV above the valence band. Further filled levels lie up to about 0.2 eV above the valence band.", "A learned potential (PET-OMat) finds that O4–P2 (3.34 Å) goes back, so DFT started that pair from the undistorted crystal. DFT also relaxed that pair again after a random shake of the nearby atoms, which breaks any symmetry. A shake led to the form that counts. Other minima may still be lower. Also relaxed: O4–P2 (3.34 Å) from the undistorted crystal, 0.24 eV higher; O9–P2 (1.60 Å), 0.70 eV higher; O1–P3 (3.16 Å), 1.20 eV higher; O9–P3 (1.60 Å), 1.27 eV higher; O3–P2 (1.59 Å), 1.39 eV higher; O7–P3 (1.60 Å), 1.44 eV higher; O3–P1 (1.58 Å), 1.53 eV higher; O2–P2 (4.06 Å) from a pushed guess, 2.33 eV higher; O1–P1 (3.05 Å) from the undistorted crystal, 2.99 eV higher; O1–P1 (3.05 Å) from a pushed guess, 3.08 eV higher; O2–P2 (4.06 Å) from the undistorted crystal, 3.26 eV higher; O6–P3 (5.67 Å), 4.86 eV higher; and 5 more. O4–P1 (1.49 Å), O8–P3 (1.48 Å), O6–P3 (1.48 Å), O1–P1 (1.49 Å), O2–P2 (1.48 Å), O5–P2 (1.48 Å), O5–P1 (3.35 Å), O8–P1 (3.65 Å), O2–P1 (3.57 Å), O2–P3 (3.52 Å), O5–P3 (3.65 Å), O4–P2 (3.37 Å), O6–P1 (3.59 Å) and O5–P2 (3.56 Å) don't count, since on relaxing one of the two atoms goes back to its own site, or to another site of its element, or a like atom takes the site that it left. But the exchange of O4–P1 (1.49 Å) then leaves another defect, with an atom of P 1.1 Å from the nearest P site. That takes only about 6.5 eV, on the relaxation's k-points and with no further check, so the crystal may disorder more easily than its swap suggests. Further pairs were relaxed only with that potential, which puts O6–P3 (4.97 Å), O4–P1 (3.81 Å), O4–P2 (4.98 Å) and 19 more higher, though it can misrank them, but can't rule out O7–P1 (1.60 Å) and O4–P3 (3.83 Å)."]}, "run_times": {"this_property": ["The learned potential PET-OMat, relaxations of a supercell with an antisite pair, 2 runs (104 atoms): 6.5 min (10 defect positions) and 11 min (43 defect positions) on 16 vCPUs (AMD EPYC).", "r²SCAN relaxation in a fixed cell, 44 runs (104 atoms, 4 k-points): from 23 s (8 steps) to 2.6 min (spin-polarised, 24 steps) on 16 vCPUs, summing to 53 min.", "r²SCAN single point, 59 runs: from 13 s (52 atoms, 24 k-points) to 1.9 min (104 atoms, 4 k-points, spin-polarised) on 16 vCPUs, summing to 34 min.", "r²SCAN single point (52 atoms, 8 k-points): 17 s on 4 vCPUs (AMD EPYC).", "r²SCAN single point, 6 runs (104 atoms, 4 k-points, spin-polarised): 98 s to 9.8 min each on 16 vCPUs (AMD EPYC), summing to 22 min.", "r²SCAN single point, 2 runs (104 atoms, 4 k-points, spin-polarised): 19 to 24 min each on 4 vCPUs (Intel Xeon).", "r²SCAN relaxation in a fixed cell, 7 runs (104 atoms, 4 k-points): from 2.2 min (8 steps) to 6.1 min (20 steps) on 4 vCPUs (Intel Xeon), summing to 30 min.", "r²SCAN relaxation in a fixed cell, 2 runs (104 atoms, 4 k-points, spin-polarised): 2.2 min (14 steps) and 2.4 min (13 steps) on 16 vCPUs (Intel Xeon).", "r²SCAN single point, 9 runs (104 atoms, 4 k-points, spin-polarised): 1.8 to 3.7 min each on 4 vCPUs (Intel Xeon), summing to 23 min.", "r²SCAN single point, 2 runs (104 atoms, 12 k-points, spin-polarised): 81 s to 2.8 min each on 16 vCPUs (Intel Xeon).", "The learned potential PET-OMat, relaxations of a supercell with an antisite pair, after pushes and from DFT's structure, 3 runs (104 atoms): 2.7 to 5.9 min each on 4 vCPUs, summing to 13 min.", "Together these used 43 vCPU-hours.", "Its runs, timed or not, include those on the perfect crystal."]}}